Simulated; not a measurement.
{"formula": "Y3Pt7Cu2", "space_group": "R-3m", "property": "electric field gradients and quadrupole couplings", "method": {"name": "r²SCAN", "program": "dft", "known_error": "These runs use's own PAW data, which differ from the ground state's."}, "notes": ["The gradients are for atoms at rest. Vzz is the tensor's principal value of largest size. A coupling is the size of eQVzz/h, for the isotope's tabulated quadrupole moment Q (Stone, IAEA, INDC(NDS)-0833, 2021). A site's number counts its element's sites in the structure's order.", "Spin–orbit coupling is left out, which can move the gradients at and beside Pt. In our tests it moved some heavy elements' by next to nothing, and Bi's in Bi₂Se₃ by over half."], "caution": "Some of these results are doubtful; see the notes after them.", "values": {"sites": {"Y1": {"Vzz_1e21_V_per_m2": 5.06, "asymmetry": 0.0}, "Y2": {"Vzz_1e21_V_per_m2": 1.16, "asymmetry": 0.0}, "Pt1": {"Vzz_1e21_V_per_m2": -19.0, "asymmetry": 0.0, "Vzz_axis": "along c"}, "Pt2": {"Vzz_1e21_V_per_m2": -25.6, "asymmetry": 0.05, "Vzz_axis": "at 46° to its shortest bond (to Cu)"}, "Cu": {"Vzz_1e21_V_per_m2": -4.31, "asymmetry": 0.0, "isotope": "63Cu", "quadrupole_coupling_size_MHz": 22.9, "highest_NQR_line_MHz": 11.5}}}, "structure": {"cell": {"a": 5.392, "c": 25.279}, "sites": [["Y", "3a", 0, 0, 0], ["Y", "6c", 0, 0, 0.139], ["Pt", "3b", 0, 0, 0.5], ["Pt", "18h", 0.1648, 0.8352, 0.2524], ["Cu", "6c", 0, 0, 0.3337]], "relaxed_in": "r²SCAN", "starting_structure": "a calculated one from the Alexandria database"}, "ground_state": {"method": "r²SCAN", "program": "dft", "energy_above_hull_meV_per_atom": 31, "magnetic_order": "none"}, "notes_on_the_results": {"notes": ["By Löwdin's projections in the DFT code, Pt1's d orbitals hold 8.98 electrons, and dxy + dx²−y² − (dxz + dyz)/2 − dz² is +0.15, with z along the axis of Vzz; Pt2's d orbitals hold 9.02 electrons, and dxy + dx²−y² − (dxz + dyz)/2 − dz² is +0.09, with z along the axis of Vzz. These counts move charge from anions to cations, so they compare only between sites with like neighbours, and to about 0.03 electron. A positive imbalance makes Vzz more positive, but uneven p orbitals, which aren't counted, often outweigh it.", "The gradient at Pt1 and Pt2 is what is left of large parts that cancel.", "At Y1, Y2 and Cu, a coarser mesh of k-points may change the gradient by up to a quarter, or by 0.04 × 10²¹ V/m² where it is small.", "We haven't compared a gradient at Pt1 and Pt2 with measurement, so the known error doesn't cover it."]}, "run_times": {"this_property": ["r²SCAN single point with electric field gradients (12 atoms, 864 k-points): 57 s on 4 vCPUs (Intel Xeon).", "r²SCAN single point with electric field gradients on a coarser k-mesh as a check (12 atoms, 500 k-points): 66 s on 4 vCPUs (Intel Xeon).", "r²SCAN single point (12 atoms, 500 k-points): 49 s on 4 vCPUs (AMD EPYC).", "Together these used 11 vCPU-minutes."]}}